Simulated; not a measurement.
{"material": "amorphous Si₅₈B₄₂ oxide", "nominal_atomic_percent": {"B": 15.05, "O": 64.16, "Si": 20.79}, "how_its_cells_were_made": "The learned potential PET-MAD-S 1.6 cooled 6 melts of about 101 atoms (starting temperature 4400 to 4500 K) at 120 K/ps, with its pressure corrected to DFT's, to 45% of their starting temperature, and then to 300 K in a few ps. VASP, in r²SCAN+rVV10 without spin, then relaxed each glass's atoms and volume at 0 K. Springs kept the hot anions from pairing. So fast a quench leaves more disorder than a real glass has, and the composition may really crystallise or unmix.", "cell": "Number 3 of 6. One cell's values scatter about the glass's.", "atoms_in_the_cell": {"B": 16, "O": 66, "Si": 21}, "structure": {"method": "A learned potential's quench, last relaxed in r²SCAN+rVV10 by our DFT code.", "cubic_cell_side_angstrom": 11.266, "positions_angstrom": {"B": [[9.17, 7.96, 6.88], [0.86, 1.69, 9.78], [5.29, 4.46, 2.84], [2.94, 3.69, 3.38], [10.16, 2.59, 3.5], [7.22, 4.33, 8.87], [8.44, 0.23, 10.88], [10.9, 6.61, 3.8], [0.5, 10.99, 5.45], [10.58, 9.91, 7.39], [0.67, 10.36, 9.26], [7.32, 4.59, 1.24], [4.81, 0.99, 3.17], [4.94, 4.7, 10.15], [8.87, 4.78, 0.3], [9.23, 0.79, 2.07]], "O": [[2.01, 7.96, 0.19], [0.66, 9.15, 2.18], [8.58, 4.01, 1.45], [4.99, 10.59, 0.36], [2.1, 7.03, 8.89], [9.42, 2.43, 4.66], [3.22, 4.72, 8.06], [9.45, 1.89, 7.32], [6.09, 0.96, 2.64], [5.56, 5.44, 3.75], [9.95, 4.86, 10.8], [0.71, 4.08, 0.98], [4.84, 6.01, 10.53], [11.17, 2.55, 10.25], [1.11, 4.84, 9.77], [7.86, 7.66, 6.75], [10.45, 7.9, 3.93], [6.49, 10.58, 4.65], [2.4, 10.46, 0.75], [5.16, 3.03, 7.05], [10.13, 1.73, 2.45], [8.54, 0.1, 3.03], [4.6, 1.54, 9.09], [10.83, 9.72, 8.71], [10.1, 6.98, 7.1], [7.48, 10.53, 10.89], [3.95, 3.82, 10.47], [0.54, 0.38, 9.65], [7.49, 5.32, 7.98], [4.02, 9.8, 4.94], [9.8, 4.37, 6.54], [3.49, 1.51, 0.18], [0.89, 5.39, 7.21], [3.24, 8.69, 2.54], [6.73, 9.71, 2.1], [0.35, 2.59, 5.97], [8.78, 0.84, 9.7], [5.71, 6.31, 6.28], [1.6, 0.48, 5.18], [1.81, 9.64, 9.42], [0.15, 10.79, 6.75], [4.05, 8.43, 9.84], [2.76, 2.52, 6.6], [4.64, 1.12, 4.52], [1.65, 8.64, 4.58], [9.56, 9.26, 6.77], [8.16, 3.36, 9.1], [3.78, 4.74, 5.52], [6.12, 7.43, 8.68], [11.12, 5.87, 4.91], [2.08, 2.2, 9.41], [2.18, 4.75, 2.98], [3.75, 0.53, 2.47], [4.99, 0.2, 6.84], [11.02, 3.64, 3.42], [11.21, 6.09, 2.58], [7.64, 5.44, 0.15], [9.12, 0.6, 0.73], [6.98, 1.36, 7.89], [11.06, 10.43, 4.41], [6.21, 8.25, 11.22], [2.33, 2.66, 4.04], [6.14, 4.31, 1.77], [4.25, 3.58, 2.96], [3.86, 7.23, 4.65], [6.02, 4.19, 9.5]], "Si": [[4.74, 5.96, 5.06], [5.04, 11.01, 5.29], [5.34, 7.5, 10.08], [1.84, 5.49, 8.5], [3.73, 3.77, 6.82], [5.41, 1.53, 7.69], [0.63, 4.61, 2.49], [10.76, 5.66, 6.47], [6.36, 9.76, 0.52], [6.99, 10.94, 3.14], [8.37, 1.86, 8.53], [0.3, 9.06, 3.75], [1.76, 2.07, 5.42], [3.7, 0.12, 0.91], [2.45, 8.24, 9.9], [10.03, 2.82, 6.13], [6.79, 6.67, 7.43], [3.56, 2.3, 10.06], [2.08, 9.02, 1.42], [3.23, 8.62, 4.17], [0.12, 4.07, 10.76]]}}, "density": {"method": "The volume that VASP's r²SCAN+rVV10 gave after the learned potential's quench.", "known_error": "It was 4% from the measured density (root mean square) in 45 oxide glasses and dense films.", "g_per_cm3": 2.11}, "thermal_conductivity": {"method": "Calculated by the harmonic theory of Allen and Feldman, in r²SCAN+rVV10 without spin, by our plane-wave PAW DFT code. That relaxed the cell's atoms again at its volume, to 0.003 eV/Å, and found its force constants by perturbation theory, at 500 eV and Γ. They were interpolated to 4×4×4 wavevectors, with the long-ranged forces of the Born charges. A mode's diffusivity sums its couplings to the others by the heat flux, and we gave that sum's delta function a Gaussian's standard deviation of 1.7 meV, which is four spacings of the lower half of the modes. The modes have Bose–Einstein statistics, and the structure is frozen at every temperature. Anharmonicity, the long free paths of sound waves, any electrons' heat and a film's interfaces are left out.", "known_error": "It usually reads low, and it failed its check on films. For about 55 bulk oxide glasses at room temperature, it gave a median 0.8 of the measured value, and 0.65 to 1.1 for eight in ten. About a quarter of those were measured as diffusivities, which we multiplied by our own heat capacities. For 19 oxide and nitride films the median was 0.8 too, but that range was 0.5 to 1.6, and it predicted the changes between one laboratory's films no better than assuming none. In–Zn and In–Ga–Zn oxides read 0.45 to 0.75, and no oxide of Hf or Zr could be checked. Other temperatures are nearly unchecked, and the cold values can be much lower still, as Si₃N₄'s was at 100 K.", "at_300_k_w_per_m_k": 0.84, "along_x_y_and_z_at_300_k_w_per_m_k": [0.789, 0.857, 0.874], "by_temperature_w_per_m_k": {"100 K": 0.432, "150 K": 0.586, "200 K": 0.696, "250 K": 0.777, "300 K": 0.84, "400 K": 0.931, "500 K": 0.992, "600 K": 1.03}}, "dielectric_response": {"method": "Perturbation theory in r²SCAN+rVV10 by our DFT code, on a shifted 2×2×2 mesh, with the ions' part from the harmonic modes at Γ. One soft mode can dominate that part in a cell.", "known_error": "These weren't themselves checked against measurements. In 356 oxide cells both constants were a median 2% above those of a method in VASP, whose static constant erred by about 25% against measured oxides. That one was 1.6 to 1.8 times too high for five of nine films with much La or Zr, and only 0.4 to 0.6 of the four highest measured constants, those of Nb₂O₅, SrTa₂O₆, LaLuO₃ and a bismuth borate.", "electronic_dielectric_constant": 2.16, "static_dielectric_constant": 3.67, "mean_born_charges_e": {"B": 2.25, "O": -1.58, "Si": 3.26}}, "run_times": ["r²SCAN+rVV10 relaxation, perturbation theory with a field and Allen–Feldman sums in our DFT code (103 atoms): 393 s on 16 vCPUs (AMD EPYC)."]}